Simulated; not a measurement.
{"formula": "BaAg2Sn", "space_group": "R-3m", "property": "plasma frequency and Fermi velocity", "method": {"name": "r²SCAN", "program": "The DFT code and BoltzTraP2 26.3.1", "known_error": "In our tests on 28 metals, its plasma frequencies missed the measured ones by 13% in the median and were mostly too high, most of all in the magnets Fe and FeSn, at 1.7 and 2.6 times the measured."}, "notes": ["BoltzTraP2 interpolated the bands from 512 irreducible k-points. The sums over the Fermi surface are at 300 K, without spin–orbit coupling. The plasma frequency is Drude's, unscreened. All electrons are taken to have one mean free path λ, which isn't calculated. Correlations that make electrons heavier are left out."], "values": {"plasma_frequency_eV": 4.03, "rms_fermi_velocity_1e5_m_per_s": 7.76, "resistivity_times_mean_free_path_1e-16_ohm_m2": 24.4, "lowest_plasma_frequency_eV": 2.23, "highest_plasma_frequency_eV": 4.68, "resistivity_times_mean_free_path_along_best_axis_1e-16_ohm_m2": 18.8, "resistivity_times_mean_free_path_along_worst_axis_1e-16_ohm_m2": 61.3}, "structure": {"cell": {"a": 4.847, "c": 16.863}, "sites": [["Ba", "3a", 0, 0, 0], ["Ag", "6c", 0, 0, 0.199], ["Sn", "3b", 0, 0, 0.5]], "relaxed_in": "r²SCAN", "starting_structure": "a calculated one from the Alexandria database"}, "ground_state": {"method": "r²SCAN", "program": "dft", "energy_above_hull_meV_per_atom": 78, "magnetic_order": "none"}, "notes_on_the_results": {"notes": ["The plasma frequency is 4.68 eV in the ab plane and 2.23 along c, with a root mean square of 4.03. On their own k-mesh, these sums have 0.29 states per eV and atom at the Fermi level.", "The resistivity times λ is 18.8 × 10⁻¹⁶ Ω m² in the ab plane and 61.3 along c, with a harmonic mean of 24.4.", "The remaining notes are on the crystal's structure and ground state.", "Another structure of this formula, one from Alexandria in space group Pnma, lies 17 meV per atom below the crystal."]}, "run_times": {"this_property": ["r²SCAN single point with band energies, 4 runs (4 atoms, 448 k-points): from 13 s (bands at 72 k-points) to 31 s (bands at 320 k-points) on 4 vCPUs (Intel Xeon), summing to 94 s.", "r²SCAN single point with band energies (4 atoms, 448 k-points, bands at 512 k-points): 6 s on 16 vCPUs (AMD EPYC).", "BoltzTraP2, band interpolation and Boltzmann transport, 3 runs (4 atoms, 3 bands): from 4 s (196 irreducible k-points) to 7 s (512 irreducible k-points) on 4 vCPUs (AMD EPYC), summing to 17 s.", "Together these used 9.0 vCPU-minutes."]}}